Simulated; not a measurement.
{"formula": "NiCO3", "space_group": "R-3c", "property": "the elastic constants, and the bulk, shear and Young's moduli", "method": {"name": "small strains, starting from the crystal as relaxed in r²SCAN+U (U = 2.4 eV on Ni)", "program": "our DFT code", "run_in": "r²SCAN+U", "as_run": ["Our DFT code strained the relaxed crystal, in r²SCAN+U."], "by_quantity": ["bulk modulus: r²SCAN+U, Hill's mean"], "in_general": "The cell is strained slightly along each independent direction, its atoms are relaxed, and the elastic constants are read from the stresses, in the ground state's own method and magnetic order. The moduli are Hill's means for a dense polycrystal at 0 K. They say how a perfect crystal gives at first, and nothing of when it yields or breaks. Our DFT code, VASP or ABINIT gives the forces and stresses, and our own scripts fit the constants to them. Outside our DFT code they also relax the atoms, and they correct VASP's stress for its cutoff."}, "notes": ["Our DFT code strained the relaxed crystal, in r²SCAN+U."], "structure": {"cell": {"a": 4.608, "c": 14.694}, "sites": [["Ni", "6b", 0, 0, 0], ["C", "6a", 0, 0, 0.25], ["O", "18e", 0.2787, 0, 0.25]], "relaxed_in": "r²SCAN+U (U = 2.4 eV on Ni)", "starting_structure": "a measured one from the Crystallography Open Database"}, "values": {"bulk_modulus_in_GPa": 145, "shear_modulus_in_GPa": 77, "Young's_modulus_in_GPa": 197}, "notes_on_the_results": {"notes": ["Elastic constants in GPa (atoms relaxed under strains of about 1%, x along a and y in the plane of a and b): C₁₁ = 311, C₁₂ = 106, C₁₃ = 87.5, C₃₃ = 178, C₄₄ = 67.2, C₁₄ = 22.5.", "A polycrystal, by Hill's mean: bulk modulus 145 GPa, shear modulus 77.3 GPa, Young's modulus 197 GPa, Poisson's ratio 0.27."]}, "run_times": {"this_calculation": ["Our DFT code, r²SCAN+U relaxation in a fixed cell for the elastic constants, 5 runs (10 atoms, 200 k-points, spin-polarised): from 10 s (3 steps) to 64 s (5 steps) on 16 vCPUs (AMD EPYC), summing to 3.0 min."]}}